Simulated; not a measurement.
{"formula": "Li2O2", "space_group": "Pnma", "property": "Seebeck coefficient against doping and temperature", "of": {"carriers": "holes"}, "method": {"name": "Boltzmann equation at a constant relaxation time, on HSE06's bands with spin–orbit coupling, as our own script fitted them to its levels and r²SCAN's", "program": "The DFT code and BoltzTraP2 26.3.1", "known_error": "In our only tests with gaps over 1 eV in r²SCAN, on three oxides and TiCoSb, whose gaps reach 2.2 eV, it fell short of all 14 measured coefficients, typically by a third."}, "notes": ["BoltzTraP2 interpolated the bands from 482 k-points that symmetry leaves distinct, and misses further points near the edges by about 1 meV.", "Each mass is that of one parabolic band with as many holes and the same conductivity or Seebeck coefficient.", "The values without an axis are for grains of all orientations side by side.", "While one sign of carrier conducts, the coefficient depends on how the relaxation time changes with energy, and not on its length. The second set of values has scattering in proportion to the density of states, which in doped crystals missed measurements by more, nearly always falling short, and sometimes had the wrong sign.", "Doping only moves the Fermi level in the static crystal's bands, which is crude at 10²¹ per cm³. Phonon drag and polarons are left out, and whether the crystal can be so doped or so heated isn't calculated.", "The remaining notes are on the crystal's structure and ground state.", "The gap in r²SCAN is typically 20 to 30% too narrow, by our tests."], "caution": "Some of these results are doubtful; see the notes after them.", "values": {"net_doping_per_cm3": [1e+18, 1e+19, 1e+20, 1e+21], "seebeck_coefficient_microvolt_per_K": {"300 K": [651, 454, 264, 107], "600 K": [755, 557, 360, 176], "900 K": [810, 612, 414, 223]}, "seebeck_coefficient_with_scattering_by_density_of_states_microvolt_per_K": {"300 K": [562, 366, 190, 73], "600 K": [686, 488, 295, 128], "900 K": [747, 549, 353, 170]}, "seebeck_coefficient_by_axis_microvolt_per_K": {"a": {"300 K": [633, 437, 253, 108], "600 K": [750, 552, 357, 175], "900 K": [805, 606, 409, 218]}, "b": {"300 K": [652, 455, 264, 104], "600 K": [754, 556, 359, 176], "900 K": [812, 614, 417, 227]}, "c": {"300 K": [672, 474, 282, 112], "600 K": [763, 564, 367, 177], "900 K": [809, 611, 413, 218]}}, "conductivity_over_relaxation_time_1e18_per_ohm_m_s": {"300 K": [0.013, 0.13, 1.2, 13], "600 K": [0.012, 0.12, 1.2, 12], "900 K": [0.012, 0.12, 1.2, 12]}, "conductivity_over_relaxation_time_by_axis_1e18_per_ohm_m_s": {"a": {"300 K": [0.0094, 0.094, 0.89, 8.5], "600 K": [0.0086, 0.086, 0.86, 8.5], "900 K": [0.0083, 0.083, 0.82, 8.1]}, "b": {"300 K": [0.021, 0.21, 2.1, 21], "600 K": [0.021, 0.21, 2.1, 21], "900 K": [0.02, 0.2, 2.0, 20]}, "c": {"300 K": [0.0071, 0.071, 0.73, 8.2], "600 K": [0.0079, 0.079, 0.79, 8.2], "900 K": [0.0078, 0.078, 0.78, 7.8]}}, "fermi_level_below_the_valence_band_top_eV": {"300 K": [-0.12, -0.06, 0.0, 0.11], "600 K": [-0.31, -0.19, -0.07, 0.08], "900 K": [-0.52, -0.34, -0.16, 0.04]}, "conductivity_mass_in_electron_masses": {"300 K": [2.2, 2.2, 2.3, 2.3], "600 K": [2.3, 2.3, 2.3, 2.3], "900 K": [2.3, 2.3, 2.3, 2.3]}, "seebeck_mass_in_electron_masses": {"300 K": [3.4, 3.4, 3.5, 3.9], "600 K": [3.8, 3.8, 3.8, 3.9], "900 K": [3.9, 3.9, 3.9, 3.9]}, "highest_power_factor_over_relaxation_time_1e10_W_per_m_K2_s": {"300 K": 14, "600 K": 39, "900 K": 60}, "doping_at_that_power_factor_per_cm3": {"300 K": 9e+20, "600 K": 1e+21, "900 K": 1e+21}, "seebeck_coefficient_at_that_power_factor_microvolt_per_K": {"300 K": 116, "600 K": 176, "900 K": 223}, "gap_of_these_bands_eV": 4.29}, "structure": {"cell": {"a": 5.306, "b": 3.955, "c": 6.134}, "sites": [["Li", "4c", 0.0693, 0.25, 0.1373], ["Li", "4c", 0.0981, 0.25, 0.6104], ["O", "8d", 0.2489, 0.5588, 0.3765]], "relaxed_in": "r²SCAN", "starting_structure": "a calculated one from the Alexandria database"}, "ground_state": {"method": "r²SCAN", "program": "dft", "energy_above_hull_meV_per_atom": 15, "magnetic_order": "none"}, "notes_on_the_results": {"notes": ["The bands are r²SCAN's, corrected by a fit to HSE06's own levels at 50 k-points. Near the edges the fit misses a point that is left out of it by about 1 meV, on average.", "The bands have a gap of 4.29 eV, against a gap of 2.67 eV in r²SCAN with spin–orbit coupling.", "Within 0.3 eV of their top, the valence bands have maxima at Γ (one valley) and at Γ (one valley, 0.04 eV lower).", "The highest power factor is sought among the dopings of 10¹⁷ to 10²¹ per cm³ that give the coefficient the carriers' own sign, and leave the Fermi level within 0.5 eV of the gap. At 600 and 900 K it is still rising at one of those limits.", "The remaining notes are on the crystal's structure and ground state.", "The crystal lies 15 meV per atom above another structure of this formula, one from the Materials Project in space group P6_3/mmc."]}, "run_times": {"this_property": ["r²SCAN+SOC single point with band energies, 7 runs (16 atoms, 72 k-points): from 4 s (bands at 8 k-points) to 16 s (bands at 107 k-points) on 16 vCPUs (AMD EPYC), summing to 80 s.", "Gaussian-process model of a hybrid's correction to the bands, 3 runs: 2 s each on 4 vCPUs (AMD EPYC), summing to 6 s.", "HSE06+SOC single point with band energies, 2 runs (16 atoms, 54 k-points, light settings): 50 s (bands at 19 k-points) and 55 s (bands at 15 k-points) on 16 vCPUs (AMD EPYC).", "BoltzTraP2, band interpolation and Boltzmann transport (16 atoms, 10 bands, 482 irreducible k-points): 6 s on 4 vCPUs (AMD EPYC).", "BoltzTraP2, band interpolation and search for valleys (16 atoms, 10 bands, 482 irreducible k-points): 4 s on 4 vCPUs (AMD EPYC).", "Together these used 50 vCPU-minutes."]}}